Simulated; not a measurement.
{"formula": "AgHg2AlS4", "space_group": "I-42m", "property": "point defect", "of": {"defect": "Ni on Al's site"}, "method": {"name": "DD-RSH-CAM supercell at one k-point, with the atoms held where r²SCAN left them after a search in PBEsol, and corrected for its size", "program": "VASP 6.6.1, with our DFT code for the band gap and the permittivities, and pydefect 0.10.1 for the correction", "known_error": "Only four levels of V to Ni in semiconductors were checked, which were 0.5 eV from measured ones on average and up to 1.2."}, "notes": ["Charges from +3 to −3 were calculated, in a supercell of 48 atoms whose images lie 10.8 Å apart. There, at one mean-value k-point, away from Γ, VASP relaxed 36 defect structures with PBEsol, and then, with r²SCAN, the best at each charge that the defect held. A relaxation stops, often at its first step in the second functional, once it is predicted to gain under 4 meV more in the first or 8 meV in the second, and that gain is counted. One that runs out of steps may have up to 50 meV left. The size correction (after Kumagai and Oba) uses a static permittivity of 12.3 to 17.8 by axis.", "The remaining notes are on the crystal's structure and ground state.", "r²SCAN puts Cu's and Ag's filled d levels too high, so such a compound's gap is typically 0.6 to 1.1 eV too narrow, and can close."], "caution": "Some of these results are doubtful; see the notes after them.", "values": {"stable_charges": null, "transition_levels": null}, "structure": {"cell": {"a": 5.837, "c": 11.056}, "sites": [["Ag", "2a", 0, 0, 0], ["Hg", "4d", 0, 0.5, 0.25], ["Al", "2b", 0, 0, 0.5], ["S", "8i", 0.2283, 0.2283, 0.3865]], "relaxed_in": "r²SCAN", "starting_structure": "a calculated one, made by putting other elements into a structure from the Materials Project or the Crystallography Open Database and relaxing it with the learned potential PET-OMat"}, "ground_state": {"method": "r²SCAN", "program": "our DFT code", "energy_above_hull_meV_per_atom": 22, "magnetic_order": "none"}, "notes_on_the_results": {"notes": ["VASP then ran DD-RSH-CAM on seven of the defect's structures and on the perfect cell, with the atoms held. Those are the states that were stable in r²SCAN or might become so, with any other spin that lay lowest in PBEsol but that neither of the two could hold, and the hybrid hasn't tested any other charge. The valence-band top is the perfect cell's highest level, moved by r²SCAN's step from its k-point to the true top, and the gap of 2.0 eV is DD-RSH-CAM's by our DFT code. These values leave out spin–orbit coupling, which narrows the ground state's gap by 0.03 eV. DD-RSH-CAM's share of exact exchange falls from 100% at short range to 14% at long range, which is the inverse of the crystal's electronic permittivity, and is half way between at 0.4 Å.", "Its levels in DD-RSH-CAM aren't settled, since at a charge of +1 a carrier has a wide orbital, which in so small a cell gains up to 0.3 eV too much by exchange with itself.", "Counting from the valence-band top, the study from r²SCAN's energies, in HSE06's gap of 1.6 eV, has (+3/0) at 0.05 eV; (0/−1) at 1.01 eV. That puts (+3/0) 1.51 eV and (0/−1) 0.56 eV below HSE06's conduction-band bottom.", "These further numbers aren't settled. By DD-RSH-CAM's own states, at +3, +2, +1, 0, −1 and −2, (+1/0) lies 0.19 eV above the valence-band top, and (0/−1) lies 0.39 eV above the valence-band top. The energy of so spread a hole depends on the cell. At its one k-point, the perfect crystal's highest filled level lies 0.00 eV below the valence-band top, and the hole gains up to 0.25 eV by exchange with itself."]}, "run_times": {"this_property": ["Our DFT code, r²SCAN DFPT permittivity and Born charges with their ground state (8 atoms, 147 k-points, 8×8×8 k-mesh for the density and further k-points of its own for the field's response): 31 s on 16 vCPUs (AMD EPYC).", "Our DFT code, RPA@r²SCAN dielectric matrix at one q-point with its ground state (8 atoms, 4 k-points, 786 empty bands, 150 eV screening cutoff): 12 s on 16 vCPUs (AMD EPYC).", "Our DFT code, DD-RSH-CAM single point (8 atoms, 75 k-points): 35 s on 16 vCPUs (AMD EPYC).", "Our DFT code, DD-RSH-CAM's screened stand-in single point with band energies (8 atoms, 75 k-points, bands at 2 k-points): 53 s on 16 vCPUs (AMD EPYC).", "Our DFT code, HSE06 single point with band energies (8 atoms, 75 k-points, bands at 2 k-points): 39 s on 16 vCPUs (AMD EPYC).", "Our DFT code, r²SCAN single point with band energies (8 atoms, 5×5×5 k-mesh, bands at 4 k-points): 10 s on 4 vCPUs (AMD EPYC).", "Our DFT code, r²SCAN DFPT Γ-point phonons, permittivity and Born charges with their ground state (8 atoms, 147 k-points, 8×8×8 k-mesh for the density and further k-points of its own for the field's response): 38 s on 16 vCPUs (AMD EPYC).", "Our DFT code, r²SCAN DFPT Γ-point phonons with their ground state (8 atoms, 432 k-points): 45 s on 16 vCPUs (AMD EPYC).", "pydefect, finite-size charge corrections, 45 runs: 2 to 5 s each on 4 vCPUs, summing to 1.9 min.", "Its runs, timed or not, include those on the perfect crystal, and the semilocal search for the defect's structures."]}}